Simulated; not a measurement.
{"formula": "Zr3Pd3In2Al", "space_group": "Amm2", "property": "orbital make-up of the electronic states", "method": {"name": "r²SCAN, with Löwdin's projections of the states", "program": "our DFT code", "known_error": "In our tests on 61 crystals, our DFT code and VASP agreed within 0.05 eV on a centre and 1 point on a share nine times in ten, but another choice of orbitals often changes a share by 10 to 60% of itself, and typically moves a centre by 0.1 eV, or by 0.3 for an early metal's d and 0.7 for a metal's p."}, "notes": ["Our DFT code projects the states on free atoms' orbitals, made orthogonal by Löwdin's method, and our own script averages over energy, so counts and shares are approximate.", "A shell's centre is the mean energy of the middle 80% of its filled states, over all its element's atoms, and its marks are the means around their 10% and 90% points. Its count includes its share of the bonds, so a formally empty shell has one too.", "Energies are from the Fermi level, and states are counted down to −12 eV, or −17 for Zr 4d, In 5s, In 5p and Al 3p. A shell may have gaps between its marks, so its centre is a mean and needn't be a level. Weight in a distant band can pull a mark far out, and the centre too.", "Densities of states are of both spins, and are converged to about 5%, except beside narrow peaks and in dips. Those at the Fermi level are averaged over about 0.1 eV, so beside a steep edge they take in its tail.", "The rest of the states lies in shells that aren't named, such as most elements' outer s, or in no orbital, as between the atoms. Most metals' empty p shells aren't projected on, so their neighbours' counts and shares take in part of that weight.", "These states are calculated without spin–orbit coupling, which would split In 5p."], "values": {"filled_shells": {"Zr 4d": {"electrons_per_atom": 2.9, "centre_eV": -2.35, "lower_mark_eV": -5.3, "upper_mark_eV": -0.4}, "Pd 4d": {"electrons_per_atom": 9.2, "centre_eV": -4.04, "lower_mark_eV": -5.0, "upper_mark_eV": -2.7}, "In 5s": {"electrons_per_atom": 1.1, "centre_eV": -6.3, "lower_mark_eV": -8.3, "upper_mark_eV": -2.3}, "In 5p": {"electrons_per_atom": 2.4, "centre_eV": -2.82, "lower_mark_eV": -6.0, "upper_mark_eV": -0.6}, "Al 3p": {"electrons_per_atom": 2.3, "centre_eV": -2.99, "lower_mark_eV": -5.8, "upper_mark_eV": -0.7}}, "states_at_the_fermi_level_per_eV_per_atom": 0.33, "mean_states_per_eV_per_atom_in_ranges_from_the_fermi_level": {"−1.5 to 0 eV": 0.57, "−0.3 to 0 eV": 0.31, "0 to 0.3 eV": 0.55, "0 to 1.5 eV": 0.74}, "shares_at_the_fermi_level_percent": {"Zr 4d": 61, "Pd 4d": 14, "In 5p": 9, "Al 3p": 5, "In 5s": 1, "the rest": 11}, "states_at_the_fermi_level_per_eV_per_atom_of_its_element": {"Zr 4d": 0.6, "Pd 4d": 0.13, "In 5s": 0.019, "In 5p": 0.13, "Al 3p": 0.13}}, "structure": {"cell": {"a": 3.605, "b": 12.89, "c": 7.318}, "sites": [["Zr", "2a", 0, 0, 0], ["Zr", "4d", 0, 0.1969, 0.3841], ["Pd", "2a", 0, 0, 0.569], ["Pd", "4e", 0.5, 0.1619, 0.0992], ["In", "4e", 0.5, 0.1323, 0.7224], ["Al", "2b", 0.5, 0, 0.3277]], "relaxed_in": "r²SCAN", "starting_structure": "a calculated one from the Open Quantum Materials Database"}, "ground_state": {"method": "r²SCAN", "program": "our DFT code", "energy_above_hull_meV_per_atom": 1, "magnetic_order": "none"}, "notes_on_the_results": {"notes": ["Within 1.5 eV of the Fermi level the density of states, per eV and atom and averaged over about 0.1 eV, is highest (1.13) at +0.75 eV. Within 1.5 eV of the Fermi level it is lowest (0.30) at −0.15 eV."]}, "run_times": {"this_property": ["Our DFT code, r²SCAN single point with density of states (9 atoms, 360 k-points, 2,178-point k-mesh for the density of states): 51 s on 16 vCPUs (AMD EPYC)."]}}